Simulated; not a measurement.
{"formula": "SrCaFe2As2F2", "space_group": "P4mm", "property": "phonon spectrum", "method": {"name": "harmonic phonons by finite displacements in r²SCAN", "program": "The DFT code for the forces and phonopy 4.13 for the interpolation, with our own scripts for the force constants and sums", "known_error": "In our tests of r²SCAN on magnetic insulators, mostly with a U, the highest optical frequency at Γ, without any longitudinal shift, was typically 1% from the measured one and at worst 35% (17 crystals), and the entropy, which lacks the spins' part, up to 22% too low (4)."}, "notes": ["The force constants are from frozen waves at 6 distinct wavevectors, on a superlattice that is at least 7 Å across.", "Its magnetic state has less symmetry than its space group, as has any distortion that comes with it, which can split modes, and where it makes two kinds of one named point, the softer is listed.", "The LO–TO splitting is from Born charges and ε∞ found by perturbation theory with PBEsol+U, on the crystal as relaxed in PBEsol+U, with a U of 3.5 eV on Fe, so the longitudinal modes and the highest frequency are less sure than the rest.", "The optical frequencies at Γ are without the shift of the longitudinal modes.", "The sums over the modes are given whether or not the crystal survives to each temperature, and leave out anharmonicity, thermal expansion and the spins' part.", "An instability between the calculated wavevectors could be missed, as could a weak one to a uniform strain.", "The Debye temperature is that of a Debye spectrum with the same mean frequency, and can lie far from the usual one, which rests on the sound waves.", "The remaining notes are on the crystal's structure and ground state.", "In square sheets of Fe in tetrahedra, r²SCAN gives moments that are too large, and often a gap. Real crystals with such sheets are mostly metals, with smaller moments or, as in FeSe and LiFeAs, no magnetic order.", "r²SCAN can choose the wrong magnetic order, or give one to a crystal that really has none."], "caution": "Some of these results are doubtful; see the notes after them.", "structure": {"cell": {"a": 3.978, "c": 8.791}, "sites": [["Sr", "1a", 0, 0, 0], ["Ca", "1b", 0.5, 0.5, 0.3082], ["Fe", "2c", 0.5, 0, 0.6487], ["As", "1a", 0, 0, 0.488], ["As", "1b", 0.5, 0.5, 0.811], ["F", "2c", 0.5, 0, 0.1664]], "relaxed_in": "r²SCAN", "starting_structure": "a calculated one from the Open Quantum Materials Database"}, "values": {"has_imaginary_modes": false, "highest_frequency_cm-1": 405, "optical_frequencies_at_gamma_cm-1": [83, 90, 91, 113, 125, 139, 152, 174, 202, 219, 229, 236, 238, 243, 244, 247, 254, 272, 302, 308, 327], "highest_longitudinal_frequency_at_gamma_cm-1": 401, "frequencies_at_zone_boundary_cm-1": {"Z": [45, 48, 58, 65, 71, 90, 97, 139, 141, 143, 192, 202, 219, 225, 236, 238, 243, 244, 247, 266, 272, 308, 327, 405], "X": [87, 88, 96, 102, 105, 109, 127, 132, 154, 159, 195, 214, 220, 221, 241, 242, 250, 252, 259, 261, 274, 285, 295, 313], "R": [90, 92, 98, 100, 104, 104, 117, 132, 158, 160, 197, 214, 222, 224, 239, 240, 250, 251, 261, 262, 274, 285, 295, 314], "M": [93, 106, 113, 119, 128, 134, 134, 155, 159, 183, 186, 192, 201, 217, 219, 222, 226, 241, 252, 256, 257, 270, 335, 351], "A": [94, 109, 114, 119, 125, 134, 136, 155, 159, 182, 186, 192, 201, 216, 216, 222, 230, 246, 252, 254, 255, 271, 335, 350]}, "dispersion_cm-1": {"(ζ, 0, 0)": {"ζ = 0": [0, 0, 0, 84, 90, 96, 113, 125, 139, 152, 174, 202, 219, 229, 236, 238, 244, 246, 254, 259, 272, 302, 308, 327], "ζ = 1/8*": [29, 30, 52, 88, 95, 100, 105, 132, 144, 156, 173, 196, 203, 224, 236, 241, 242, 247, 248, 268, 271, 277, 307, 325], "ζ = 1/4*": [57, 61, 86, 95, 99, 104, 108, 135, 145, 174, 177, 183, 199, 212, 230, 238, 249, 253, 257, 257, 267, 287, 302, 319], "ζ = 3/8*": [80, 85, 89, 99, 102, 107, 123, 134, 149, 164, 187, 207, 209, 223, 235, 236, 248, 251, 260, 263, 267, 290, 298, 314], "ζ = 1/2": [87, 88, 96, 102, 105, 109, 127, 132, 154, 159, 195, 214, 220, 221, 241, 242, 250, 252, 259, 261, 274, 285, 295, 313]}, "(ζ, ζ, 0)": {"ζ = 0": [0, 0, 0, 86, 91, 94, 113, 125, 139, 152, 174, 202, 219, 229, 236, 238, 243, 245, 254, 260, 272, 302, 308, 327], "ζ = 1/8*": [9, 42, 68, 94, 96, 100, 107, 133, 146, 158, 170, 188, 194, 213, 225, 229, 240, 248, 251, 264, 265, 278, 297, 331], "ζ = 1/4*": [56, 79, 85, 100, 108, 109, 119, 148, 158, 176, 176, 180, 180, 192, 219, 235, 240, 246, 253, 253, 260, 267, 301, 339], "ζ = 3/8*": [85, 97, 107, 111, 117, 126, 135, 155, 163, 168, 188, 189, 211, 214, 221, 226, 234, 236, 240, 252, 256, 267, 325, 347], "ζ = 1/2": [93, 106, 113, 119, 128, 134, 134, 155, 159, 183, 186, 192, 201, 217, 219, 222, 226, 241, 252, 256, 257, 270, 335, 351]}, "(0, 0, ζ)": {"ζ = 0": [0, 0, 0, 83, 90, 91, 125, 133, 139, 152, 174, 202, 219, 229, 236, 238, 243, 244, 247, 266, 272, 308, 327, 401], "ζ = 1/8*": [13, 14, 20, 79, 88, 92, 127, 128, 139, 151, 178, 202, 219, 228, 236, 238, 243, 244, 247, 266, 272, 308, 327, 402], "ζ = 1/4*": [26, 28, 40, 72, 80, 95, 115, 132, 139, 149, 184, 202, 219, 227, 236, 238, 243, 244, 247, 266, 272, 308, 327, 403], "ζ = 3/8*": [38, 41, 59, 64, 71, 97, 100, 137, 139, 146, 190, 203, 219, 226, 236, 238, 243, 244, 247, 266, 272, 308, 327, 405], "ζ = 1/2": [45, 48, 58, 65, 71, 90, 97, 139, 141, 143, 192, 202, 219, 225, 236, 238, 243, 244, 247, 266, 272, 308, 327, 405]}}, "density_of_states": {"bin_width_cm-1": 20, "percent_of_modes": [0, 0, 1, 3, 9, 11, 6, 6, 6, 8, 7, 10, 15, 7, 4, 3, 3, 1, 0, 0]}, "mean_frequency_cm-1": 192, "mean_frequency_by_element_cm-1": {"Sr": 133, "Ca": 180, "Fe": 189, "As": 165, "F": 258}, "debye_temperature_of_the_mean_frequency_K": 368, "widest_gap_cm-1": 0, "zero_point_energy_meV_per_atom": 35.7, "vibrational_free_energy_meV_per_atom": {"50 K": 35, "100 K": 32, "200 K": 16, "298 K": -10, "600 K": -133, "1000 K": -356}, "vibrational_entropy_J_per_K_mol_atoms": {"50 K": 2.4, "100 K": 9.0, "200 K": 21.4, "298 K": 30.2, "600 K": 46.9, "1000 K": 59.5}, "isochoric_heat_capacity_J_per_K_mol_atoms": {"50 K": 5.5, "100 K": 13.9, "200 K": 21.0, "298 K": 23.0, "600 K": 24.4, "1000 K": 24.8}, "isochoric_specific_heat_at_298_K_J_per_g_K": 0.431, "mean_on_site_force_constant_N_per_m": {"Sr": 105, "Ca": 84, "Fe": 133, "As": 139, "F": 79}, "rms_displacement_along_one_axis_at_298_K_Å": null, "rms_displacement_along_one_axis_at_0_K_Å": null, "rms_displacement_by_axis_at_298_K_Å": null}, "ground_state": {"method": "r²SCAN", "program": "dft", "energy_above_hull_meV_per_atom": 4, "magnetic_order": "antiferromagnetic"}, "notes_on_the_results": {"notes": ["No mode is imaginary at the wavevectors that were calculated. Between them the interpolation dips to 8i cm⁻¹ in a few modes, which is probably its own error.", "The zone's boundary is listed only where a wave doubles the cell. The softest mode there has 44% of its kinetic energy on As, 35% on Fe and 17% on Sr, and moves the atoms mostly perpendicular to c. As moves furthest.", "The spectrum has no gap wider than 6 cm⁻¹.", "The displacements are unsettled and may be far off, and the sums at 50 to 200 K are less sure than the rest, since they rest on the longest waves, which the interpolation makes too soft.", "The forces are those of its calculated antiferromagnetic order at 0 K.", "The dispersion's lines are in the reciprocal axes of the conventional cell, and run from Γ up to the wave that doubles the primitive cell. A point with * is interpolated, which is least sure for the lowest branches, and can make a real mode imaginary. At ζ = 0 the longitudinal modes have their shift for that direction. On a superlattice under 10 Å across, a low mode with * can be off by half or more, as one was in our test of HfVGe. The moments make some equivalent directions unlike. Each line is only one of those, and its indices don't say which. Here the interpolation may well make the lowest modes too soft.", "The remaining notes are on the crystal's structure and ground state.", "In its magnetic order, a distortion strains the crystal by up to 1.5%, which is averaged out in the structure that is given."]}, "run_times": {"this_property": ["r²SCAN single point, 65 runs (spin-polarised): from 26 s (16 atoms, 192 k-points) to 3.2 min (32 atoms, 96 k-points) on 16 vCPUs, summing to 97 min.", "PBEsol+U single point, 5 runs (16 atoms, spin-polarised): from 15 s (32 k-points) to 78 s (147 k-points) on 4 vCPUs (AMD EPYC), summing to 2.6 min.", "PBEsol+U single point (16 atoms, 192 k-points, spin-polarised): 21 s on 16 vCPUs (AMD EPYC).", "PBEsol+U search for the lowest filling of the orbitals (16 atoms, 9 k-points, spin-polarised, light settings): 28 s on 4 vCPUs (AMD EPYC).", "PBEsol+U relaxation (16 atoms, 64 k-points, spin-polarised, 5 steps): 17 s on 16 vCPUs (AMD EPYC).", "PBEsol+U single point with band energies, 3 runs (16 atoms, 147 k-points, spin-polarised): from 21 s (bands at 24 k-points) to 47 s (bands at 95 k-points) on 16 vCPUs (AMD EPYC), summing to 90 s.", "PBEsol+U DFPT permittivity and Born charges with their ground state (16 atoms, 147 k-points, 392-point k-mesh for the density and further k-points of its own for the field's response, spin-polarised): 3.1 min on 32 vCPUs (AMD EPYC).", "phonopy, phonon spectrum and thermal properties from given force constants (8 atoms): 3 s on 4 vCPUs (AMD EPYC).", "phonopy, phonon density of states from given force constants (8 atoms): 2 s on 4 vCPUs (AMD EPYC).", "phonopy, phonon dispersion from given force constants (8 atoms): 2 s on 4 vCPUs (AMD EPYC).", "Together these used 28 vCPU-hours."]}}